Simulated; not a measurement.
{"formula": "Cs2GeTeS2", "space_group": "C2/m", "property": "band gap", "method": {"name": "HSE06, without phonons or spin–orbit coupling, but for the values that name the coupling", "program": "dft", "known_error": "In our tests on 150 semiconductors to which it gave 1 to 4 eV, HSE06 missed the measured gap by 0.3 eV on average, and was up to about 1 eV too narrow in ionic ones."}, "notes": ["HSE06's band edges were sought on its k-mesh, at points where the ground state's bands lie at or near their edges, and where its own levels pointed to a narrower gap. So a place that symmetry doesn't fix is usually taken from those bands, and is only rough.", "The change that spin–orbit coupling makes to the gap is from HSE06 made self-consistent with it.", "In our tests on 16 gaps under 4 eV, HSE06 with the coupling was 0.2 eV narrower than measured on average, and it can be 1 eV narrower in an ionic crystal.", "Coordinates of k are in the reciprocal axes of the conventional cell."], "structure": {"cell": {"a": 14.049, "b": 7.428, "c": 10.291, "beta": 124.83}, "sites": [["Cs", "4i", 0.0694, 0, 0.3542], ["Cs", "4i", 0.267, 0, 0.1474], ["Ge", "4i", 0.3872, 0, 0.8229], ["Te", "4i", 0.4034, 0, 0.591], ["S", "4g", 0, 0.2736, 0], ["S", "4i", 0.2157, 0, 0.7732]], "relaxed_in": "r²SCAN+rVV10", "starting_structure": "a calculated one, made by putting other elements into a structure from the Materials Project or the Crystallography Open Database and relaxing it with the learned potential PET-OMat"}, "values": {"band_gap_eV": 2.52, "gap_type": "indirect", "valence_top_at": "zone-boundary point k = (1, 0, 0)", "conduction_bottom_at": "zone-boundary point k = (1, 0, −0.5)", "least_direct_gap_eV": 2.65, "least_direct_gap_at": "near k = (0.66, 0, 0.08)", "band_gap_with_spin_orbit_eV": 2.45, "least_direct_gap_with_spin_orbit_eV": 2.54}, "ground_state": {"method": "r²SCAN+rVV10", "program": "dft", "energy_above_hull_meV_per_atom": 10, "band_gap_eV": 1.92, "band_gap_with_spin_orbit_eV": 1.86, "magnetic_order": "none"}, "run_times": {"this_property": ["HSE06 single point with band energies, 2 runs (12 atoms): 23 s (12 k-points, bands at 2 k-points) and 37 s (3×3×3 k-mesh, bands at 6 k-points) on 16 vCPUs (Intel Xeon).", "HSE06+SOC single point with band energies (12 atoms, 12 k-points, bands at 2 k-points): 81 s on 32 vCPUs (Intel Xeon).", "Together these used 59 vCPU-minutes."]}}